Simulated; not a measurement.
{"formula": "NaMgNiAtO6", "space_group": "P312", "property": "effective masses", "method": {"name": "r²SCAN+U without spin–orbit coupling or phonons, as the bare bands' conductivity masses, averaged over each edge's carriers at 300 K", "program": "The DFT code and BoltzTraP2 26.3.1"}, "notes": ["A carrier's mass is the harmonic mean over directions.", "The distance to the next band is the least at one k-point, among the states within 0.1 eV of the edge.", "The masses are averaged over magnetic domains.", "Spin–orbit coupling on its heavy atoms can change the masses markedly.", "The moments are held in their order, which a real crystal may have lost at 300 K. Another order, even of nearly the same energy, can halve or double a heavy mass.", "These masses can depend strongly on the U, and with the same U two codes differed by a quarter in one of our tests. Real carriers in such a crystal may hop as small polarons, which are left out.", "The remaining notes are on the crystal's structure and ground state.", "Nearly all the compounds of At from which the hull is built are copies of like elements' compounds, so a missing competing phase is likelier than usual.", "Spin–orbit coupling, left out unless a result names it, is strong in At. In our r²SCAN tests it raised four astatides' formation energies by 0.2 eV per At atom, lowered KAtF₄'s by as much, and narrowed the astatides' gaps by up to 0.9 eV.", "In our tests on oxides of divalent Mn or Ni, the gap in r²SCAN with a U was mostly too narrow, by up to 1.8 eV.", "r²SCAN+U can choose the wrong magnetic order, or give one to a crystal that really has none."], "caution": "Some of these results are doubtful; see the notes after them.", "structure": {"cell": {"a": 5.286, "c": 5.807}, "sites": [["Na", "1a", 0, 0, 0], ["Mg", "1b", 0, 0, 0.5], ["Ni", "1d", "1/3", "2/3", 0.5], ["At", "1f", "2/3", "1/3", 0.5], ["O", "6l", 0.3429, 0.0115, 0.6828]], "relaxed_in": "r²SCAN+U (U = 2.4 eV on Ni)", "starting_structure": "a guess, made by putting other elements into another crystal's structure, with its cell estimated from like compounds, by learned potentials and a fit to DFT's volumes"}, "values": {"electron_mass_mₑ": 0.88, "electron_masses_by_direction_mₑ": {"in the ab plane": 0.74, "along c": 1.4}, "electron_density_of_states_mass_mₑ": 0.85, "effective_density_of_conduction_states_at_300_K_per_cm3": 2e+19, "distance_to_the_next_conduction_band_of_its_spin_eV": 0.47, "hole_mass_mₑ": 9.2, "hole_masses_by_direction_mₑ": {"in the ab plane": 6.8, "along c": 35}, "hole_density_of_states_mass_mₑ": 10, "effective_density_of_valence_states_at_300_K_per_cm3": 8.3e+20, "distance_to_the_next_valence_band_of_its_spin_eV": 0.0}, "ground_state": {"method": "r²SCAN+U", "program": "dft", "energy_above_hull_meV_per_atom": 108, "magnetic_order": "antiferromagnetic"}, "notes_on_the_results": {"notes": ["The gap of these bands, 1.27 eV, is well under HSE06's, 2.26, but HSE06 can overstate the gaps of such compounds, so either may be the nearer.", "The magnetic cell is twice as large as the crystal's primitive cell. That folds the bands, so the next band can be the same one, brought from another wavevector."], "on_the_method": {"known_error": "We have no test on magnets or on bands as narrow as its holes', whose masses depend strongly on the functional and the U, and whose real carriers often hop as small polarons."}}, "run_times": {"this_property": ["r²SCAN+U single point with band energies, 5 runs (20 atoms, 192 k-points, spin-polarised): from 58 s (bands at 57 k-points) to 3.8 min (bands at 320 k-points) on 16 vCPUs (AMD EPYC), summing to 11 min.", "BoltzTraP2, band interpolation and Boltzmann transport (20 atoms, 10 bands, 465 irreducible k-points): 10 s on 4 vCPUs (AMD EPYC).", "Together these used 3.1 vCPU-hours."]}}